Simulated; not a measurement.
{"formula": "K2CaMgBi2", "space_group": "P-4m2", "property": "refractive index and optical absorption", "method": {"name": "r²SCAN+rVV10 by independent particles, moved to HSE06's gap, without excitons, local fields, phonons or spin–orbit coupling", "program": "dft", "known_error": "In our test on PbTe, whose gap spin–orbit coupling nearly closes, this method falsely made it a solar cell of 28% efficiency."}, "notes": ["If p, d or f levels of Bi form a band edge, spin–orbit coupling mixes them, which can shrink the spread between polarisations.", "The onsets share the error of HSE06's gap. In our tests on 56 compounds of Tl, Pb or Bi, HSE06 without spin–orbit coupling missed the measured gap by 0.5 eV on average, and was usually too wide.", "The remaining notes are on the crystal's structure and ground state.", "The ground state's two gaps alone don't show whether spin–orbit coupling has inverted the bands.", "Without spin–orbit coupling, the gap in r²SCAN+rVV10 of a compound of Pb, Bi or Po can be far wider than the real one, as it is in PbTe and Bi₂Te₃.", "With spin–orbit coupling a gap in r²SCAN+rVV10 is usually too narrow, unless the bands are inverted, so it needn't be nearer the real one than the gap without."], "caution": "Some of these results are doubtful; see the notes after them.", "values": {"refractive_index_at_long_wavelengths": 2.83, "electronic_permittivity": 8.01, "refractive_index_at_589_nm": 3.46, "refractive_index_at_589_nm_by_polarisation": {"across c": 3.48, "along c": 3.41}, "birefringence_at_long_wavelengths": 0.064, "birefringence_at_589_nm": 0.069, "abbe_number": null, "onset_of_direct_absorption_at_1_per_μm_eV": 1.27, "onset_above_band_gap_eV": 0.07, "onset_of_direct_absorption_at_10_per_μm_eV": 2.29, "direct_absorption_at_589_nm_per_μm": 7.6, "efficiency_of_an_ideal_solar_cell_0.5_μm_thick_by_direct_absorption_percent": 30.2}, "structure": {"cell": {"a": 5.086, "c": 8.408}, "sites": [["K", "2g", 0, 0.5, 0.3567], ["Ca", "1a", 0, 0, 0], ["Mg", "1b", 0.5, 0.5, 0], ["Bi", "2g", 0, 0.5, 0.788]], "relaxed_in": "r²SCAN+rVV10", "starting_structure": "a calculated one from the Open Quantum Materials Database"}, "ground_state": {"method": "r²SCAN+rVV10", "program": "dft", "energy_above_hull_meV_per_atom": 4, "magnetic_order": "none"}, "notes_on_the_results": {"notes": ["Spin–orbit coupling takes much of HSE06's gap, so this spectrum, which lacks it, may be far from the real one.", "Every transition is moved up by 0.09 eV, which makes the least direct gap 1.20 eV, as in HSE06. That is also its band gap.", "The transition across r²SCAN+rVV10's least direct gap, at Γ, is allowed: its Kane energy 2|p|²/m is 5.00 eV, as a mean over polarisations (7.5 across c and 0.00 along c). That is summed over the 2 transitions within about 0.03 eV of the lowest.", "Some polarisation reaches 1 per μm at 1.24 eV, and at 1.54 eV all of them do, a spread of 0.31 eV. By axis, it is first reached at 1.24 eV across c and 1.54 eV along c.", "Up to 8 eV, the mean ε₂, smoothed by 0.1 eV, has a peak of 14 at 3.5 eV.", "Light of 589 nm lies above the direct gap, so the index there is the real part of a complex one, which we haven't tested and which can change fast with the wavelength. The mean index rises by 0.6516 from 656 to 486 nm, for an Abbe number of 3.8, which doesn't count, since the crystal absorbs at or near those wavelengths.", "Sunlight (AM1.5G) offers 40.0 mA/cm² above the band gap of 1.20 eV, of which a film 500 nm thick on a mirror, with no reflection at its front, absorbs 36.3. With only the radiative loss of a perfect absorber with that gap, a film's efficiency would be 30.2%.", "Spin–orbit coupling, which is left out, narrows the least direct gap by 0.51 eV, and may move the onsets by as much. The absorption at 589 nm could then be much stronger. A solar cell's efficiency could be far from this one."]}, "run_times": {"this_property": ["HSE06 single point with band energies (6 atoms, 64 k-points, bands at 1 k-point): 12 s on 16 vCPUs (AMD EPYC).", "r²SCAN+rVV10 single point with independent-particle optics (6 atoms, 72 k-points, 77 bands, k·p interpolation between the k-points): 35 s on 4 vCPUs (AMD EPYC).", "r²SCAN+rVV10 single point with independent-particle optics (6 atoms, 72 k-points, 1 k-point for the optics, 16 empty bands): 18 s on 4 vCPUs (AMD EPYC).", "Together these used 6.7 vCPU-minutes."]}}